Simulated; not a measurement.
{"formula": "Sr4Pd5Zn3", "space_group": "P-6m2", "property": "relaxed structure and formation energy", "method": {"name": "r²SCAN", "program": "dft", "known_error": "On alloys and other crystals with few anions or none in our tests, it missed measured formation enthalpies by 0.05 eV per atom and volumes by 1.5% on average. Its competing phases and elements may have used any of our builds. Put on one zero, their energies agreed within 0.13 meV per atom in nine of ten, but about one magnetic run in fifty ended in another state."}, "notes": ["A learned potential took the relaxation's first steps, and DFT finished it. No distortion of lower symmetry was looked for, except any that an order of spins or orbitals brings, so the crystal may be unstable against one.", "The hull is built from a list of measured and predicted phases of these elements, in the same method. Most of those were relaxed by a learned potential and then loosely by DFT, which in a few left the potential's cell as it was.", "In our tests the cohesive energies of 22 transition metals missed by 0.4 eV per atom on average, and a compound carries its elements' errors in proportion.", "The states at the Fermi level are averaged over about 0.1 eV.", "A label such as Sr1 counts that element's sites, in the structure's order.", "The formation energy is relative to fcc Sr (ferromagnetic in r²SCAN, unlike the real metal; the moments lower that metal by about 8 meV per Sr atom), fcc Pd (ferromagnetic in r²SCAN, unlike the real metal; the moments lower that metal by about 10 meV per Pd atom) and hcp Zn.", "Our list of phases has no other structure of this formula, so none was compared."], "values": {"formation_energy_eV_per_atom": -0.562, "energy_above_hull_meV_per_atom": 58, "cohesive_energy_eV_per_atom": 3.24, "band_gap_eV": 0.0, "states_at_fermi_level_per_eV_per_atom": 0.43, "unenhanced_sommerfeld_coefficient_mJ_per_K2_per_mol_of_atoms": 1.01, "density_g_per_cm3": 6.26, "volume_Å3_per_atom": 23.86, "magnetic_order": "none", "dimensions_of_bonding": 3, "is_polar": false, "nearest_neighbours_Å": {"Pd–Pd": 2.54, "Pd–Zn": 2.54, "Sr–Pd": 3.27}, "neighbours": {"Sr1": "9 Pd (6 at 3.27 and 3 at 3.38 Å) and 3 Zn at 3.36 Å", "Sr2": "6 Pd (3 at 3.30 and 3 at 3.33 Å) and 6 Zn (3 at 3.32 and 3 at 3.33 Å)", "Pd1 and Pd3": "3 Pd at 2.54 Å and 6 Sr at 3.27 Å", "Pd2 and Pd4": "3 Zn at 2.54 Å and 6 Sr at 3.30 to 3.38 Å", "Zn1 and Zn2": "3 Pd at 2.54 Å and 6 Sr at 3.32 to 3.36 Å"}, "lowest_mixture_of_other_formulas": [{"formula": "Sr2Pd2Zn", "space_group": "Immm", "share_of_atoms": 0.625, "formation_energy_eV_per_atom": -0.606, "structure_is_from": "OQMD"}, {"formula": "SrPd3Zn2", "space_group": "P6/mmm", "share_of_atoms": 0.25, "formation_energy_eV_per_atom": -0.676, "structure_is_from": "Alexandria"}, {"formula": "SrPdZn", "space_group": "P6_3/mmc", "share_of_atoms": 0.125, "formation_energy_eV_per_atom": -0.573, "structure_is_from": "Alexandria"}], "energy_above_that_mixture_meV_per_atom": 58}, "structure": {"cell": {"a": 4.402, "c": 17.058}, "sites": [["Sr", "2g", 0, 0, 0.1205], ["Sr", "2g", 0, 0, 0.3743], ["Pd", "1c", "1/3", "2/3", 0], ["Pd", "1d", "1/3", "2/3", 0.5], ["Pd", "1e", "2/3", "1/3", 0], ["Pd", "2i", "2/3", "1/3", 0.2513], ["Zn", "1f", "2/3", "1/3", 0.5], ["Zn", "2h", "1/3", "2/3", 0.2495]], "relaxed_in": "r²SCAN", "before_relaxation": {"source": "a calculated one, made by putting other elements into a structure from the Materials Project or the Crystallography Open Database and relaxing it with the learned potential PET-OMat", "space_group": "P-6m2", "cell": {"a": 4.463, "c": 17.096}, "sites": [["Sr", "2g", 0, 0, 0.121], ["Sr", "2g", 0, 0, 0.3748], ["Pd", "1c", "1/3", "2/3", 0], ["Pd", "1d", "1/3", "2/3", 0.5], ["Pd", "1e", "2/3", "1/3", 0], ["Pd", "2i", "2/3", "1/3", 0.2519], ["Zn", "1f", "2/3", "1/3", 0.5], ["Zn", "2h", "1/3", "2/3", 0.2496]]}}, "notes_on_the_results": {"notes": ["No lower state came from starting with parallel spins."]}, "run_times": {"relaxation_and_ground_state": ["The learned potential PET-MAD, first guess at the structure, which DFT may not use (12 atoms): 19 s on 4 vCPUs (Intel Xeon).", "r²SCAN single point, 5 runs (12 atoms): from 20 s (50 k-points, spin-polarised) to 91 s (192 k-points, spin-polarised, light settings) on 4 vCPUs, summing to 4.3 min.", "r²SCAN relaxation, 2 runs (12 atoms, 4 steps): 28 s (243 k-points) and 51 s (363 k-points) on 4 vCPUs.", "r²SCAN single point with band energies (12 atoms, 243 k-points, bands at 90 k-points): 92 s on 4 vCPUs (Intel Xeon Platinum 8375C).", "Together these used 30 vCPU-minutes."]}}